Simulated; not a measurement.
{"formula": "Rb3CdMn2Cl9", "space_group": "P-3m1", "property": "Bader charges", "method": {"name": "r²SCAN+U+rVV10 (U = 1.7 eV on Mn), with Bader's analysis of the density", "program": "our DFT code", "known_error": "In our tests on over 100 crystals, our DFT code's and VASP's mean charges of an element differed by 0.01 e in the median, and by about 0.3 e at most, in perchlorates, where our DFT code's match a calculation with all the electrons."}, "notes": ["A Bader charge is not an oxidation state: in a salt it's usually smaller, and in an alloy it also counts how the atoms share the space.", "Our own script averages the atoms' charges, and gives any maximum of the density on a bond between two like atoms of a non-metal or metalloid to those atoms.", "The remaining notes are on the crystal's structure and ground state.", "In our tests on five chlorides and bromides, the gap in r²SCAN with a U was up to 1.5 eV too narrow.", "r²SCAN+U+rVV10 can choose the wrong magnetic order, or give one to a crystal that really has none."], "values": {"mean_charges_e": {"Rb": 0.89, "Cd": 1.24, "Mn": 1.47, "Cl": -0.76}, "mean_basin_volumes_Å3": {"Rb": 28.2, "Cd": 15.1, "Mn": 10.9, "Cl": 30.2}}, "structure": {"cell": {"a": 7.185, "c": 8.801}, "sites": [["Rb", "1a", 0, 0, 0], ["Rb", "2d", "1/3", "2/3", 0.3337], ["Cd", "1b", 0, 0, 0.5], ["Mn", "2d", "1/3", "2/3", 0.8374], ["Cl", "3e", 0.5, 0, 0], ["Cl", "6i", 0.1696, 0.8304, 0.6708]], "relaxed_in": "r²SCAN+U+rVV10 (U = 1.7 eV on Mn)", "starting_structure": "a calculated one from the Alexandria database"}, "ground_state": {"method": "r²SCAN+U+rVV10", "program": "our DFT code", "energy_above_hull_meV_per_atom": 7, "magnetic_order": "antiferromagnetic"}, "run_times": {"this_property": ["Our DFT code, r²SCAN+U+rVV10 single point with Bader charges (15 atoms, 135 k-points, spin-polarised): 59 s on 16 vCPUs (Intel Xeon)."]}}